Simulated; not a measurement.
{"formula": "Ni2PdSn4", "space_group": "R-3m", "property": "orbital make-up of the electronic states", "method": {"name": "r²SCAN, with Löwdin's projections of the states", "program": "our DFT code", "known_error": "In our tests on 61 crystals, our DFT code and VASP agreed within 0.05 eV on a centre and 1 point on a share nine times in ten, but another choice of orbitals often changes a share by 10 to 60% of itself, and typically moves a centre by 0.1 eV, or by 0.3 for an early metal's d and 0.7 for a metal's p."}, "notes": ["Our DFT code projects the states on free atoms' orbitals, made orthogonal by Löwdin's method, and our own script averages over energy, so counts and shares are approximate.", "A shell's centre is the mean energy of the middle 80% of its filled states, over all its element's atoms, and its marks are the means around their 10% and 90% points. Its count includes its share of the bonds, so a formally empty shell has one too.", "Energies are from the Fermi level, and states are counted down to −12 eV, or −17 for Sn 5s and Sn 5p. A shell may have gaps between its marks, so its centre is a mean and needn't be a level. Weight in a distant band can pull a mark far out, and the centre too.", "Densities of states are of both spins, and are converged to about 5%, except beside narrow peaks and in dips. Those at the Fermi level are averaged over about 0.1 eV, so beside a steep edge they take in its tail.", "The rest of the states lies in shells that aren't named, such as most elements' outer s, or in no orbital, as between the atoms. Most metals' empty p shells aren't projected on, so their neighbours' counts and shares take in part of that weight.", "These states are calculated without spin–orbit coupling, which would split Sn 5p."], "structure": {"cell": {"a": 4.15, "c": 26.849}, "sites": [["Ni", "6c", 0, 0, 0.0987], ["Pd", "3a", 0, 0, 0], ["Sn", "6c", 0, 0, 0.2003], ["Sn", "6c", 0, 0, 0.3846]], "relaxed_in": "r²SCAN", "starting_structure": "a calculated one from the Alexandria database"}, "values": {"filled_shells": {"Ni 3d": {"electrons_per_atom": 8.9, "centre_eV": -2.07, "lower_mark_eV": -3.4, "upper_mark_eV": -1.2}, "Pd 4d": {"electrons_per_atom": 9.3, "centre_eV": -3.47, "lower_mark_eV": -4.8, "upper_mark_eV": -1.9}, "Sn 5s": {"electrons_per_atom": 1.5, "centre_eV": -7.52, "lower_mark_eV": -10.3, "upper_mark_eV": -2.6}, "Sn 5p": {"electrons_per_atom": 2.6, "centre_eV": -3.57, "lower_mark_eV": -7.9, "upper_mark_eV": -0.8}}, "states_at_the_fermi_level_per_eV_per_atom": 0.31, "mean_states_per_eV_per_atom_in_ranges_from_the_fermi_level": {"−1.5 to 0 eV": 0.61, "−0.3 to 0 eV": 0.34, "0 to 0.3 eV": 0.32, "0 to 1.5 eV": 0.35}, "shares_at_the_fermi_level_percent": {"Sn 5p": 49, "Ni 3d": 28, "Sn 5s": 8, "Pd 4d": 8, "the rest": 7}, "states_at_the_fermi_level_per_eV_per_atom_of_its_element": {"Ni 3d": 0.31, "Pd 4d": 0.18, "Sn 5s": 0.045, "Sn 5p": 0.27}}, "ground_state": {"method": "r²SCAN", "program": "our DFT code", "energy_above_hull_meV_per_atom": 2, "magnetic_order": "none"}, "notes_on_the_results": {"notes": ["Within 1.5 eV of the Fermi level the density of states, per eV and atom and averaged over about 0.1 eV, is highest (1.32) at the lower end of that range. Within 1.5 eV of the Fermi level it is lowest (0.31) at the Fermi level."]}, "run_times": {"this_property": ["Our DFT code, r²SCAN single point with density of states (7 atoms, 10×10×10 k-mesh, 18×18×18 k-mesh for the density of states): 27 s on 16 vCPUs (AMD EPYC)."]}}